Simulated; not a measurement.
{"formula": "Au7Sn2Ge2", "space_group": "C2/m", "property": "optical response and colour of a metal", "method": {"name": "r²SCAN", "program": "dft", "known_error": "In our tests on 21 metals, its reflectance near 633 nm missed the measured one by 4 percentage points in the median, but by 19 to 28 in copper, TiN and AuAl₂, and in an earlier test by 38 in VN."}, "notes": ["The spectrum is that of independent particles, without local fields or spin–orbit coupling. The free electrons' damping isn't calculated, but taken as 0.1 eV. The transitions between bands are smeared by 0.1 eV, and their lifetimes, which would smooth peaks and dips, are left out.", "A reflectance is a flat surface's at normal incidence, and the colour is that of its mirror reflection in daylight. They and ε are means over polarisations. The film is free-standing and has that mean ε, and the sunlight is AM1.5G. The sphere is far smaller than the wavelength, and a value for a range is a mean over photon energy.", "r²SCAN puts the filled d bands of Au too high, so any transitions from them begin too low, in a true metal by some tenths of an eV.", "The lowest plasmon is taken as the first energy at which ε₁ rises through zero with an ε₂ under 2, or under 5 if that zero is sharp. The strongest peak of energy loss can lie far higher. Over 8 eV ε₁ often grazes zero, so the plasmon can be many eV wide, and another zero could have counted. Its energy hasn't been tested against measurement."], "structure": {"cell": {"a": 8.824, "b": 7.369, "c": 7.34, "beta": 108.5}, "sites": [["Au", "2a", 0, 0, 0], ["Au", "4i", 0.5003, 0, 0.704], ["Au", "8j", 0.2134, 0.1949, 0.2987], ["Sn", "4i", 0.2872, 0, 0.9259], ["Ge", "4h", 0, 0.1799, 0.5]], "relaxed_in": "r²SCAN", "starting_structure": "a calculated one from the Alexandria database"}, "values": {"unscreened_plasma_energy_of_free_electrons_eV": 5.09, "least_unscreened_plasma_energy_over_polarisations_eV": 3.99, "polarisation_of_plasmon_and_onset": "in the direction in which the crystal conducts best", "lowest_plasmon_eV": 11.42, "interband_onset_eV": null, "reflectance_percent": {"450 nm": 69, "550 nm": 75, "633 nm": 75, "650 nm": 75}, "permittivity_at_633_nm": {"ε1": -21, "ε2": 24}, "interband_ε2": {"0.5 eV": 125, "0.75 eV": 88, "1 eV": 65, "1.25 eV": 50, "1.5 eV": 37, "2 eV": 23, "3 eV": 9.0, "5 eV": 5.4}, "plasmonic_quality_−ε1/ε2_at_633_nm": 0.87, "colour_CIELAB": {"L*": 89, "a*": -1, "b*": 4, "C*": 4}, "sunlight_absorbed_by_an_opaque_piece_percent": 25, "daylight_through_a_10_nm_film_percent": 19, "width_of_hyperbolic_range_eV": 0.0, "absorption_of_a_small_sphere_in_water_um2_per_um3": {"400 to 700 nm": 13, "700 to 1350 nm": 2.6}, "mean_interband_ε2_from_800_to_2500_nm": 69}, "ground_state": {"method": "r²SCAN", "program": "dft", "energy_above_hull_meV_per_atom": 108, "magnetic_order": "none"}, "notes_on_the_results": {"notes": ["The free electrons' plasma energy is 5.09 eV (6.1 at 33° from a, 4.9 at 51° from c and 4.0 along b). The plasmon is given for light polarised in the direction in which the crystal conducts best. With the transitions between bands, the lowest plasmon lies at 11.42 eV, where that polarisation's ε₁ rises through zero and ε₂, with the free electrons' part, is 1.4.", "For light polarised in the direction in which the crystal conducts best, the ε₂ of the transitions between bands is already over 1 at 0.3 eV, the lowest energy that is looked at, so no onset is given. A clear window, in which it stays under 1 just above the plasmon, is looked for only where the plasmon lies under 5 eV.", "At 633 nm, depending on the polarisation, the reflectance runs from 71 to 81%, a contrast of 10 points.", "The absorption of a small sphere of it in water has no strong, clear peak between 0.5 and 5 eV, but rises to 96 μm² per μm³ by 5 eV. The sphere's plasmon needs ε₁ near −3.5 and a small ε₂."]}, "run_times": {"this_property": ["r²SCAN single point with independent-particle optics (11 atoms, 300 k-points, 75-point k-mesh for the optics, 161 bands, k·p interpolation between the k-points): 35 s on 16 vCPUs (AMD EPYC)."]}}